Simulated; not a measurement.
{"formula": "Na3PuV2Se6", "space_group": "C2/m", "property": "effective masses", "method": {"name": "r²SCAN without spin–orbit coupling or phonons, as the bare bands' conductivity masses, averaged over each edge's carriers at 300 K", "program": "The DFT code and BoltzTraP2 26.3.1"}, "notes": ["A carrier's mass is the harmonic mean over directions.", "The distance to the next band is the least at one k-point, among the states within 0.1 eV of the edge.", "A density-of-states mass is that of one band with both spins which would hold as many carriers.", "The moments are held in their order, which a real crystal may have lost at 300 K. Another order, even of nearly the same energy, can halve or double a heavy mass.", "In reality an actinide's 5f bands are much changed by spin–orbit coupling and by correlation, which are left out, so the figures for any edge that is made of them are only a rough guide.", "Coordinates of k are in the reciprocal axes of the conventional cell.", "The remaining notes are on the crystal's structure and ground state.", "A partly filled 5f shell has several states in r²SCAN, and a calculation can end in one that is up to 0.1 eV per atom above the lowest, with another gap and another ranking of the magnetic orders.", "r²SCAN puts the filled 5f levels of plutonium too high and the empty ones too low, so the real gap may be much wider than r²SCAN's.", "The ground state's two gaps alone don't show whether spin–orbit coupling has inverted the bands.", "r²SCAN can choose the wrong magnetic order, or give one to a crystal that really has none."], "caution": "Some of these results are doubtful; see the notes after them.", "values": {"electron_mass_mₑ": 13, "electron_masses_by_direction_mₑ": {"at 9° from the normal to the bc plane": 10, "along b": 12, "at 9° from c": 17}, "electron_density_of_states_mass_mₑ": 7.7, "effective_density_of_conduction_states_at_300_K_per_cm3": 5.3e+20, "conduction_bottom_at": "near k = (0, 0.45, 0)", "distance_to_the_next_conduction_band_of_its_spin_eV": 0.01, "distance_to_the_conduction_bottom_of_the_other_spin_eV": 1.59, "hole_mass_mₑ": 3.8, "hole_masses_by_direction_mₑ": {"along b": 2.7, "at 14° from the normal to the bc plane": 3.3, "at 14° from c": 9.2}, "hole_density_of_states_mass_mₑ": 4.4, "effective_density_of_valence_states_at_300_K_per_cm3": 2.3e+20, "valence_top_at": "near k = (0, 0.33, 0.48)", "distance_to_the_next_valence_band_of_its_spin_eV": 0.1, "distance_to_the_valence_top_of_the_other_spin_eV": 0.78}, "structure": {"cell": {"a": 6.704, "b": 11.687, "c": 7.278, "beta": 108.22}, "sites": [["Na", "2a", 0, 0, 0], ["Na", "4g", 0, 0.3391, 0], ["Pu", "2d", 0, 0.5, 0.5], ["V", "4h", 0, 0.1663, 0.5], ["Se", "4i", 0.2161, 0, 0.7169], ["Se", "8j", 0.2496, 0.179, 0.2847]], "relaxed_in": "r²SCAN", "starting_structure": "a calculated one from the Alexandria database"}, "ground_state": {"method": "r²SCAN", "program": "dft", "energy_above_hull_meV_per_atom": 6, "magnetic_order": "ferromagnetic"}, "notes_on_the_results": {"notes": ["HSE06 puts the conduction bottom at zone-boundary point k = (0.5, 0.5, −0.5), so the electrons' masses may differ from these.", "HSE06 puts the valence top at Γ, so the holes' masses may differ from these.", "The gap of these bands, 0.11 eV, is well under HSE06's, 1.02, so their edges may be other states than the real ones, or have other shapes.", "The real crystal may be a metal, without these band edges.", "The remaining notes are on the crystal's structure and ground state.", "The ground state's moments on plutonium are the spins alone, without the orbital moments that spin–orbit coupling brings. The real moments on plutonium, and their order, may be quite different, or they may vanish."], "on_the_method": {"known_error": "We have no test on magnets or on bands as narrow as its electrons' and holes', whose masses depend strongly on the functional, and whose real carriers often hop as small polarons."}}, "run_times": {"this_property": ["r²SCAN single point with band energies, 6 runs (12 atoms, 160 k-points, spin-polarised): from 4.4 min (bands at 2 k-points) to 7.5 min (bands at 320 k-points) on 16 vCPUs (Intel Xeon), summing to 38 min.", "BoltzTraP2, band interpolation and Boltzmann transport (12 atoms, 9 bands, 563 irreducible k-points): 7 s on 4 vCPUs (Intel Xeon).", "Together these used 10 vCPU-hours."]}}